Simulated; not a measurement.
{"fragment": "H", "formula": "H", "face": "MnP-type RhSi(011)", "about": "Part of a network of reactions for the thermal atomic layer deposition of RhSi on itself. The slab was cut from the crystal at rev-vdW-DF2's lattice (a = 5.570, b = 3.107, c = 6.393 Å), and is 7.0 Å thick, with its lowest 50% of atoms held and Si outermost. In rev-vdW-DF2 it had the lowest surface energy of 38 endings of 9 low-index faces that aren't polar, each in its smallest cell, at chemical potentials midway between those of the film's equilibria with its two neighbouring solids. In rev-vdW-DF2's tests of this slab with Cl, CO and an adatom, a finer k-mesh than the energies' moved an energy of adsorption by up to 0.02 eV (1.2%), and more held layers by 0.05 eV (3.8%), where the percentages are of those energies' mean size. The film is taken to be this form of the crystal, though it may grow in another, or be amorphous.", "method": "Plane-wave PAW DFT. rev-vdW-DF2 made the structures and vibrations, from starts that learned potentials proposed, and r²SCAN+rVV10, optB88-vdW and RPBE are single points on those structures. optB88-vdW is close kin to rev-vdW-DF2, so their agreement shows little, and RPBE has no dispersion, so it binds large fragments too weakly. A star marks what is adsorbed. Each fragment is alone in its cell on a clean face, where a film that grows is crowded and rough. Energies are electronic, with no zero-point energy unless they say so. The slab is Rh48Si48, with its lowest 48 atoms held, in a cell of 1.58 nm² by 22.5 Å, with a dipole correction. Its k-mesh is 2×2 shifted for structures and 2×2 shifted for energies, which are extrapolated from a Gaussian smearing of 0.2 eV. Each energy had a search for lower electronic states. rev-vdW-DF2's also tested for a magnet, and the other methods have spin only where it found one. Free molecules and solids were relaxed in rev-vdW-DF2 too, in cells and meshes of their own, and each method has one cutoff for them and the slab. Atoms count as bonded within 1.22 times the sum of their covalent radii plus 0.1 Å, and hollows of different stacking aren't told apart. Wavenumbers are with the slab held still, so by the reduced mass the stretch of a bond to one of its atoms is too low, by up to about half where that atom is much the lighter.", "search": "The learned potential PET-MAD relaxed 32 starts, which were made by docking it at random sites. Another learned potential relaxed 48 more starts. DFT relaxed 4 of the proposed structures.", "known_errors": ["Against 9 binding energies of H, O and small molecules on Ru, Rh and Ir, derived from measurements, the mean absolute error was 0.33 eV (29% of the mean size) in rev-vdW-DF2, 0.49 (43%) in r²SCAN+rVV10, 0.33 (29%) in optB88-vdW and 0.29 (25%) in RPBE. In rev-vdW-DF2, all of them were too strong. RPBE's error is mostly that of NH₃ and two alkanes, which it binds too weakly or not at all. In rev-vdW-DF2, 7 differences between them of over 0.2 eV (0.61 on average) were 25% off, and 100% had the right sign. So rev-vdW-DF2 missed our pass mark (0.2 eV and 25%, with differences under 50% off and 85% right in sign). Trends between faces are barely tested. No measured case had a halogen, a precursor or a large ligand, or was on Mo or a compound.", "A random 75 early fragments were searched again, about three times as hard and from another seed. In rev-vdW-DF2 that found a state over 0.1 eV lower (3% of a mean formation energy) in 6 of them, by at most 0.8 eV. The larger ones among them had had about 50 to 65 starts on PET-MAD, where later ones have 112."], "formation_energy_eV": {"reaction": "0.5 H2(g) → H*", "rev-vdW-DF2": -0.29, "r²SCAN+rVV10": -0.37, "optB88-vdW": -0.31, "RPBE": -0.22, "range": "0.15 eV, 50% of their mean size (0.08 eV without RPBE)", "signs": "agree"}, "in_rev-vdW-DF2": {"bonded": "H to 1 Si", "bonds_to_the_slab_Å": {"H1–Si(s)": [1.5]}, "bader_charge_e": -0.63, "work_function_eV": {"clean": 4.84, "with_it": 4.92}, "largest_move_of_a_slab_atom_Å": 0.26, "wavenumbers_cm-1": "520 588 2032", "poses_and_their_eV_above_it_on_the_structures_mesh": [["H to 1 Si", 0.0], ["H to 2 Rh", 0.05]], "structure_Å": "H1 0.00 0.00 1.73; Si(s) -0.23 0.15 0.25"}, "run_times": ["a search for a fragment's poses with the learned potential PET-MAD (97 atoms): 116 s on 16 vCPUs (AMD EPYC).", "relaxations with a learned potential, and not DFT (97 atoms): 10 s on one shared H100.", "rev-vdW-DF2 relaxation of a slab, 5 runs (96 to 97 atoms): 34 to 199 s each on 16 vCPUs (AMD EPYC).", "rev-vdW-DF2 single point on a slab, with a search for lower electronic states, 4 runs (96 to 97 atoms): 20 to 292 s each on 16 vCPUs (AMD EPYC).", "r²SCAN+rVV10 single point on a slab, with a search for lower electronic states, 2 runs (96 to 97 atoms): 98 to 195 s each on 16 vCPUs (AMD EPYC).", "optB88-vdW single point on a slab, with a search for lower electronic states, 2 runs (96 to 97 atoms): 34 to 37 s each on 16 vCPUs (AMD EPYC).", "RPBE single point on a slab, with a search for lower electronic states, 2 runs (96 to 97 atoms): 19 to 41 s each on 16 vCPUs (AMD EPYC).", "rev-vdW-DF2 force constants of an adsorbate by finite differences in the DFT code (97 atoms): 160 s on 16 vCPUs (AMD EPYC)."]}